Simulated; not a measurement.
{"formula": "YSe2", "space_group": "Immm", "property": "spin–orbit splittings at the band edges", "method": {"name": "r²SCAN with spin–orbit coupling", "program": "dft", "known_error": "In our tests on 11 semiconductors with no atom heavier than tellurium, r²SCAN's split-off energies were typically 5% under the measured ones (in Carrier and Wei, arXiv:cond-mat/0403409), while its gaps are usually too narrow, and its spin splittings have had only one test against measurement (Sakano et al., arXiv:1205.3005)."}, "notes": ["The bands, and so the gap, were made self-consistent with spin–orbit coupling, with no atom moved.", "The crystal has an inversion, which with time reversal keeps every level twofold, so no band's spins are split.", "Coordinates of k are in the reciprocal axes of the conventional cell."], "caution": "The crystal's structure or ground state is in some doubt; see the notes after the results.", "structure": {"cell": {"a": 4.062, "b": 5.643, "c": 13.27}, "sites": [["Y", "4i", 0, 0, 0.3496], ["Se", "4g", 0, 0.2878, 0], ["Se", "4j", 0.5, 0, 0.2057]], "relaxed_in": "r²SCAN+rVV10", "starting_structure": "a calculated one from the Materials Project"}, "values": {"r²SCAN_gap_without_the_coupling_eV": 0.4, "r²SCAN_gap_with_the_coupling_eV": 0.39, "valence_top_at": "zone-boundary point k = (0, 0, 1)", "conduction_bottom_at": "near k = (0, 0.5, 0)", "valence_spin_splitting_meV": 0, "valence_spin_splitting_coefficient_α_eV_Å": 0, "conduction_spin_splitting_meV": 0, "conduction_spin_splitting_coefficient_α_eV_Å": 0}, "ground_state": {"method": "r²SCAN+rVV10", "program": "dft", "energy_above_hull_meV_per_atom": 41, "magnetic_order": "none"}, "notes_on_the_results": {"notes": ["Without the coupling, neither edge is a threefold level that lies clear of the other bands, so no split-off energy is given.", "The remaining notes are on the crystal's structure and ground state.", "Another structure of this formula, one built by analogy with a form of PmSe₂, in space group P2_1/c, lies 29 meV per atom below the crystal.", "In r²SCAN+rVV10, a gap as narrow as this crystal's is often half the real one, or less."]}, "run_times": {"this_property": ["r²SCAN single point, 2 runs (6 atoms): 5 s (64 k-points) and 8 s (240 k-points) on 4 vCPUs (Intel Xeon 6975P-C).", "r²SCAN single point with band energies, 3 runs (6 atoms, 160 k-points): from 5 s (bands at 15 k-points) to 26 s (bands at 165 k-points) on 4 vCPUs (Intel Xeon), summing to 37 s.", "r²SCAN+SOC single point with band energies (6 atoms, 96 k-points, with a search for the band edges over many further k-points): 9 s on 16 vCPUs (AMD EPYC).", "Together these used 5.7 vCPU-minutes."]}}